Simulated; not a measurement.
{"material": "amorphous La₀.₇Ta₀.₃O₁.₈ on Ge", "family": "amorphous insulators on silicon, germanium and other cubic channels", "design": {"channel": "Ge", "host": "La", "guest": "Ta", "share": 0.3, "nitrogen": 0}, "what": "one cell of amorphous La₀.₇Ta₀.₃O₁.₈", "formula": "La24Ta10O61", "method": "Quenched from the melt with the learned potential PET-MAD, which also gave the vibrations, and relaxed with its cell in r²SCAN (our DFT code). The gap with vibrations is from one snapshot, so its difference from the gap at rest is noisy. A gap is at Γ. It passes over one filled level for every 20 anions, and up to as many empty ones that are spread over fewer than ten atoms. The optical permittivity is from r²SCAN in VASP.", "check_against_measurements": {"summary": "This method failed its check, against internal photoemission from one group on 12 channels and photoemission from seven groups on silicon. Between channels, a change in the insulator's conduction edge over the channel's valence edge was 0.68 eV off (root mean square), where 0.5 was allowed and predicting no change gives 0.70. A change of insulator was 0.69 eV off for electrons, against 0.64, and 0.87 for holes, against 0.92. Without silica, both were about twice as far off as predicting no change. Against internal photoemission, the conduction edges of insulators other than silica lay 0.5 eV too low on silicon, on average, and 0.5 eV too high on germanium. Barriers for holes were 0.7 eV too high on average, and Al₂O₃'s and HfO₂'s on silicon 0.9 to 2.3 eV too high. Nine of the alloy channels weren't compared, SiGe among them. The channel's gap, which the barrier for electrons subtracts, is unchecked, as are the density, the permittivity and the bonds.", "properties": {}}, "caveats": ["By our own rule, a cell is partly crystallised if its cations' strongest Bragg peak is over half a perfect crystal's. Glassy ones have 0.15 to 0.4 of it, and some lie between.", "The hybrid's gaps of these glasses can miss those of real films by about 2 eV either way. Silica's is 9.9 eV against a measured 8.9 (Afanas'ev and Stesmans, 2000)."], "quench_ps": 14.1, "partly_crystallised": false, "density_g_cm3": 6.549, "optical_permittivity_zz": 3.922, "gap_ev": {"r2scan": 4.307, "hse06": 5.346, "dielectric_dependent_pbe0": 6.143, "dielectric_dependent_pbe0_with_vibrations": 5.741}, "cations": {"La": {"anions_around": 6.875, "median_bond_angstrom": 2.49}, "Ta": {"anions_around": 5.2, "median_bond_angstrom": 1.931}}, "largest_force_left_ev_angstrom": 0.028, "structure_from_learned_potential": {"lattice_angstrom": [[11.563, 0.0, 0.0], [0.0, 11.563, 0.0], [0.0, 0.0, 11.563]], "sites_fractional": [["La", 0.3262, 0.8993, 0.477], ["O", 0.759, 0.1459, 0.4771], ["La", 0.8999, 0.471, 0.0218], ["La", 0.2978, 0.5036, 0.4861], ["O", 0.7668, 0.3461, 0.6817], ["La", 0.599, 0.5623, 0.9855], ["La", 0.4619, 0.6972, 0.6776], ["O", 0.4975, 0.9092, 0.6249], ["O", 0.3573, 0.7014, 0.4985], ["O", 0.9613, 0.7036, 0.0908], ["O", 0.2437, 0.2887, 0.1713], ["O", 0.1024, 0.4377, 0.041], ["O", 0.1118, 0.8625, 0.3048], ["La", 0.5974, 0.485, 0.2876], ["O", 0.9769, 0.9841, 0.4614], ["La", 0.1414, 0.834, 0.0968], ["O", 0.7829, 0.2877, 0.0603], ["La", 0.3785, 0.3743, 0.7627], ["O", 0.6651, 0.761, 0.718], ["O", 0.2663, 0.9692, 0.9875], ["O", 0.753, 0.5712, 0.1413], ["Ta", 0.1238, 0.3325, 0.907], ["O", 0.7725, 0.8755, 0.1886], ["Ta", 0.6353, 0.2393, 0.1259], ["La", 0.7432, 0.6679, 0.4861], ["O", 0.1659, 0.3461, 0.3876], ["O", 0.4666, 0.8872, 0.3311], ["Ta", 0.4863, 0.7644, 0.2276], ["O", 0.2891, 0.3723, 0.9413], ["O", 0.1219, 0.1791, 0.9513], ["O", 0.3442, 0.2977, 0.569], ["Ta", 0.6633, 0.9125, 0.653], ["O", 0.6949, 0.8851, 0.4978], ["O", 0.2807, 0.0501, 0.6089], ["La", 0.8392, 0.1497, 0.6562], ["O", 0.6015, 0.9329, 0.9007], ["O", 0.8354, 0.9302, 0.6853], ["O", 0.9231, 0.7607, 0.5551], ["O", 0.4875, 0.1015, 0.4379], ["La", 0.9192, 0.1289, 0.0686], ["O", 0.1824, 0.098, 0.3695], ["O", 0.7448, 0.7555, 0.9986], ["La", 0.1711, 0.6833, 0.7528], ["O", 0.3241, 0.5473, 0.6872], ["O", 0.9662, 0.2813, 0.5532], ["La", 0.9755, 0.452, 0.6743], ["O", 0.4246, 0.4152, 0.3536], ["O", 0.3629, 0.1577, 0.8226], ["Ta", 0.6919, 0.4804, 0.7196], ["O", 0.4434, 0.6471, 0.9009], ["O", 0.6523, 0.0723, 0.6944], ["O", 0.1052, 0.5604, 0.5564], ["La", 0.0599, 0.695, 0.4155], ["O", 0.9619, 0.3451, 0.8757], ["O", 0.0408, 0.8456, 0.7677], ["O", 0.5574, 0.8432, 0.108], ["O", 0.0383, 0.0617, 0.6699], ["La", 0.2967, 0.5638, 0.0601], ["O", 0.8767, 0.6949, 0.3213], ["La", 0.8584, 0.7318, 0.8148], ["O", 0.5646, 0.3805, 0.0869], ["O", 0.0041, 0.5932, 0.8227], ["O", 0.3125, 0.8339, 0.7669], ["O", 0.8485, 0.9702, 0.9602], ["La", 0.8514, 0.3004, 0.3835], ["Ta", 0.7067, 0.9215, 0.0216], ["O", 0.4834, 0.1645, 0.1494], ["La", 0.3291, 0.163, 0.0207], ["Ta", 0.8238, 0.7193, 0.1695], ["O", 0.1569, 0.3419, 0.7455], ["La", 0.4146, 0.8402, 0.9448], ["O", 0.6962, 0.0761, 0.1053], ["La", 0.6581, 0.0277, 0.3547], ["La", 0.3779, 0.2297, 0.3354], ["O", 0.6606, 0.2627, 0.2809], ["O", 0.9742, 0.3606, 0.2154], ["La", 0.1542, 0.2062, 0.5565], ["O", 0.2092, 0.7015, 0.9598], ["O", 0.5654, 0.4351, 0.8178], ["O", 0.3304, 0.7677, 0.1598], ["O", 0.1754, 0.5447, 0.2514], ["O", 0.4795, 0.6017, 0.1555], ["O", 0.7634, 0.5372, 0.8687], ["Ta", 0.1323, 0.3885, 0.2353], ["O", 0.5922, 0.5458, 0.6053], ["O", 0.0698, 0.0178, 0.1466], ["O", 0.1387, 0.8331, 0.5587], ["La", 0.2003, 0.0042, 0.7904], ["Ta", 0.0517, 0.0201, 0.3152], ["La", 0.4646, 0.1254, 0.6387], ["O", 0.7595, 0.478, 0.4085], ["O", 0.9212, 0.1191, 0.276], ["O", 0.6041, 0.6901, 0.3231], ["O", 0.8168, 0.5798, 0.6595], ["Ta", 0.9945, 0.9006, 0.6107]]}, "structure_after_r2scan": {"lattice_angstrom": [[11.81, -0.211, -0.268], [-0.211, 11.57, -0.142], [-0.268, -0.142, 11.367]], "sites_fractional": [["La", 0.3176, 0.906, 0.4658], ["O", 0.7681, 0.142, 0.4716], ["La", 0.8935, 0.4581, 0.0218], ["La", 0.2908, 0.5128, 0.4764], ["O", 0.7586, 0.3458, 0.6655], ["La", 0.5993, 0.5621, 0.9834], ["La", 0.4655, 0.7076, 0.6739], ["O", 0.5032, 0.9136, 0.6176], ["O", 0.3409, 0.7102, 0.4891], ["O", 0.9651, 0.702, 0.0864], ["O", 0.2338, 0.2852, 0.1726], ["O", 0.097, 0.4313, 0.0436], ["O", 0.1433, 0.8619, 0.3072], ["La", 0.594, 0.4767, 0.2881], ["O", 0.9802, 0.9501, 0.4451], ["La", 0.1485, 0.829, 0.0947], ["O", 0.7801, 0.2766, 0.0549], ["La", 0.3717, 0.3892, 0.7628], ["O", 0.673, 0.7723, 0.7098], ["O", 0.2679, 0.9719, 0.993], ["O", 0.754, 0.5707, 0.1407], ["Ta", 0.1186, 0.3308, 0.9026], ["O", 0.7848, 0.8738, 0.1889], ["Ta", 0.6348, 0.2335, 0.1224], ["La", 0.747, 0.6697, 0.4881], ["O", 0.1612, 0.3434, 0.3889], ["O", 0.472, 0.8891, 0.3351], ["Ta", 0.4861, 0.7559, 0.2402], ["O", 0.2828, 0.3781, 0.9437], ["O", 0.1211, 0.1776, 0.9416], ["O", 0.3433, 0.3021, 0.57], ["Ta", 0.6671, 0.9188, 0.6411], ["O", 0.6923, 0.8861, 0.4845], ["O", 0.2878, 0.0548, 0.6078], ["La", 0.8439, 0.1573, 0.6604], ["O", 0.584, 0.9353, 0.919], ["O", 0.8402, 0.9417, 0.6734], ["O", 0.9268, 0.753, 0.5705], ["O", 0.4866, 0.1139, 0.4436], ["La", 0.9153, 0.1228, 0.0734], ["O", 0.1871, 0.093, 0.3745], ["O", 0.7434, 0.7536, 0.9958], ["La", 0.1714, 0.6881, 0.7438], ["O", 0.3213, 0.5579, 0.6808], ["O", 0.968, 0.2847, 0.5552], ["La", 0.9684, 0.4608, 0.6675], ["O", 0.4192, 0.4184, 0.3509], ["O", 0.3645, 0.1679, 0.8246], ["Ta", 0.6865, 0.4749, 0.7156], ["O", 0.4643, 0.6554, 0.8808], ["O", 0.6603, 0.0766, 0.6959], ["O", 0.1013, 0.566, 0.5516], ["La", 0.059, 0.7089, 0.4194], ["O", 0.9584, 0.3396, 0.8652], ["O", 0.0407, 0.8545, 0.7777], ["O", 0.566, 0.8281, 0.1244], ["O", 0.043, 0.0661, 0.6622], ["La", 0.2922, 0.5565, 0.0735], ["O", 0.8788, 0.698, 0.3214], ["La", 0.8622, 0.7303, 0.817], ["O", 0.5665, 0.372, 0.0818], ["O", 0.0064, 0.599, 0.8181], ["O", 0.3199, 0.8362, 0.7697], ["O", 0.8308, 0.9748, 0.9553], ["La", 0.8519, 0.3027, 0.3831], ["Ta", 0.7024, 0.9174, 0.0286], ["O", 0.4875, 0.1557, 0.1507], ["La", 0.3306, 0.1725, 0.0216], ["Ta", 0.8314, 0.7193, 0.1631], ["O", 0.1523, 0.3499, 0.7412], ["La", 0.4109, 0.8332, 0.9587], ["O", 0.6977, 0.069, 0.1214], ["La", 0.6407, 0.0329, 0.3493], ["La", 0.3668, 0.2327, 0.3478], ["O", 0.6653, 0.2676, 0.2791], ["O", 0.9671, 0.3676, 0.2146], ["La", 0.1537, 0.2127, 0.5607], ["O", 0.2235, 0.6942, 0.9586], ["O", 0.5662, 0.4198, 0.812], ["O", 0.3337, 0.7576, 0.1681], ["O", 0.1799, 0.5395, 0.2575], ["O", 0.48, 0.5946, 0.1495], ["O", 0.7611, 0.5318, 0.8709], ["Ta", 0.1257, 0.3851, 0.2333], ["O", 0.5875, 0.5478, 0.6067], ["O", 0.0449, 0.9887, 0.1449], ["O", 0.1401, 0.8413, 0.5747], ["La", 0.2109, 0.0026, 0.7854], ["Ta", 0.0561, 0.0121, 0.3155], ["La", 0.4708, 0.1286, 0.6496], ["O", 0.7611, 0.4794, 0.4093], ["O", 0.9517, 0.1326, 0.2824], ["O", 0.5846, 0.6756, 0.3472], ["O", 0.8099, 0.5805, 0.6651], ["Ta", 0.9927, 0.9036, 0.6177]]}, "run_times": ["r²SCAN and HSE06 on the channel's crystal in our DFT code (8 atoms): 44 s on 16 vCPUs (Intel Xeon).", "melt, quench and vibrations of the glass with PET-MAD, 6 runs (95 atoms): 2,157 to 3,503 s each on 4 vCPUs (AMD EPYC).", "r²SCAN relaxation of the glass in our DFT code, 6 runs (95 atoms): 153 to 1,189 s each on 16 vCPUs (AMD EPYC, Intel Xeon).", "levels of the glass in our DFT code, once with HSE06 and twice with dielectric-dependent PBE0, 6 runs (95 atoms): 379 to 467 s each on 16 vCPUs (AMD EPYC, Intel Xeon).", "melt and quench of the insulator on the channel with PET-MAD, 10 runs (216 atoms): 802 to 1,340 s each on 16 vCPUs (AMD EPYC).", "r²SCAN relaxation of the stack in our DFT code, 10 runs (216 atoms): 286 to 861 s each on 16 vCPUs (AMD EPYC, Intel Xeon)."]}